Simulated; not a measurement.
{"formula": "Hf2Mn", "space_group": "Fd-3m", "property": "shifts of the vibrations at Γ with pressure", "method": {"name": "harmonic modes at Γ, from force constants by displacements in r²SCAN, in cells with 2% less and more volume, with the shape and atoms relaxed, in the same magnetic order", "program": "The DFT code, with our own scripts for the modes and their slopes", "known_error": "In our only test on a metal, Sb, the slope was nearly twice the measured one, while in 14 insulators without moments, half of 62 measured slopes, all under 10 cm⁻¹ per GPa, were met within 0.4."}, "notes": ["A Grüneisen parameter is −d ln ν/d ln V, and a slope is that times the frequency over the bulk modulus, both at zero pressure and 0 K.", "In our tests, two codes' Grüneisen parameters differed by up to 0.15 for lines above 170 cm⁻¹, and mostly by up to 0.4 for those from 90 to 150, and none under 90 was compared. For a line near 90 cm⁻¹ that pressure softens fast, they were −5.9 and −4.4.", "In our tests on 20 non-magnetic metals in r²SCAN, 1.5 times the k-points along each axis changed the highest line's Grüneisen parameter by 3% or less in 18, and by 10 and 14% in the other two.", "The magnetic order lowers the symmetry, and so splits some lines. Their means are given.", "The k-points can move a metal's low modes far: in our tests a denser mesh raised one by half in one metal, and made a large imaginary one real in another.", "The values leave out spin–orbit coupling.", "The remaining notes are on the crystal's structure and ground state.", "r²SCAN can give a metal moments that are too large, or that the real one lacks, and can choose the wrong order.", "r²SCAN's large moments on Mn made several metals' volumes over 5% too large in our tests."], "caution": "Some of these results are doubtful; see the notes after them.", "values": {"highest_mode_slope_cm-1_per_GPa": 2.8, "highest_mode_gruneisen_parameter": 1.24, "least_gruneisen_parameter_of_modes_from_50_cm-1": 0.5, "modes": [{"frequency_cm-1": 71, "symmetry": "T1g", "allowed_in": "neither Raman nor infrared", "gruneisen_parameter": 1.0, "slope_cm-1_per_GPa": 0.7, "kinetic_energy_and_motion": "Hf 100%"}, {"frequency_cm-1": 71, "symmetry": "Eu", "allowed_in": "neither Raman nor infrared", "gruneisen_parameter": 1.1, "slope_cm-1_per_GPa": 0.8, "kinetic_energy_and_motion": "Hf 97%"}, {"frequency_cm-1": 80, "symmetry": "T1u", "allowed_in": "infrared", "gruneisen_parameter": 1.3, "slope_cm-1_per_GPa": 1.0, "kinetic_energy_and_motion": "Hf 76%, Mn 24%"}, {"frequency_cm-1": 85, "symmetry": "T2u", "allowed_in": "neither Raman nor infrared", "gruneisen_parameter": 0.5, "slope_cm-1_per_GPa": 0.4, "kinetic_energy_and_motion": "Hf 99%"}, {"frequency_cm-1": 91, "symmetry": "Eg", "allowed_in": "Raman", "gruneisen_parameter": 1.0, "slope_cm-1_per_GPa": 0.9, "kinetic_energy_and_motion": "Hf 99%"}, {"frequency_cm-1": 97, "symmetry": "T2g", "allowed_in": "Raman", "gruneisen_parameter": 1.1, "slope_cm-1_per_GPa": 1.1, "kinetic_energy_and_motion": "Hf 97%"}, {"frequency_cm-1": 99, "symmetry": "T1g", "allowed_in": "neither Raman nor infrared", "gruneisen_parameter": 0.9, "slope_cm-1_per_GPa": 0.9, "kinetic_energy_and_motion": "Hf 98%"}, {"frequency_cm-1": 106, "symmetry": "T1u", "allowed_in": "infrared", "gruneisen_parameter": 1.5, "slope_cm-1_per_GPa": 1.6, "kinetic_energy_and_motion": "Hf 99%"}, {"frequency_cm-1": 106, "symmetry": "A2u", "allowed_in": "neither Raman nor infrared", "gruneisen_parameter": 1.7, "slope_cm-1_per_GPa": 1.8, "kinetic_energy_and_motion": "Hf 79%, Mn 21%"}, {"frequency_cm-1": 113, "symmetry": "T2u", "allowed_in": "neither Raman nor infrared", "gruneisen_parameter": 1.5, "slope_cm-1_per_GPa": 1.7, "kinetic_energy_and_motion": "Hf 93%"}, {"frequency_cm-1": 117, "symmetry": "T2g", "allowed_in": "Raman", "gruneisen_parameter": 2.0, "slope_cm-1_per_GPa": 2.3, "kinetic_energy_and_motion": "Hf 97%"}, {"frequency_cm-1": 118, "symmetry": "A2u", "allowed_in": "neither Raman nor infrared", "gruneisen_parameter": 2.2, "slope_cm-1_per_GPa": 2.7, "kinetic_energy_and_motion": "Hf 97%"}, {"frequency_cm-1": 118, "symmetry": "T1u", "allowed_in": "infrared", "gruneisen_parameter": 1.5, "slope_cm-1_per_GPa": 1.9, "kinetic_energy_and_motion": "Hf 97%"}, {"frequency_cm-1": 122, "symmetry": "A1g", "allowed_in": "Raman", "gruneisen_parameter": 2.4, "slope_cm-1_per_GPa": 3.0, "kinetic_energy_and_motion": "Hf 100%"}, {"frequency_cm-1": 125, "symmetry": "Eu", "allowed_in": "neither Raman nor infrared", "gruneisen_parameter": 1.4, "slope_cm-1_per_GPa": 1.8, "kinetic_energy_and_motion": "Hf 91%"}, {"frequency_cm-1": 131, "symmetry": "T2u", "allowed_in": "neither Raman nor infrared", "gruneisen_parameter": 1.9, "slope_cm-1_per_GPa": 2.5, "kinetic_energy_and_motion": "Hf 97%"}, {"frequency_cm-1": 133, "symmetry": "T2g", "allowed_in": "Raman", "gruneisen_parameter": 1.9, "slope_cm-1_per_GPa": 2.6, "kinetic_energy_and_motion": "Hf 99%"}, {"frequency_cm-1": 135, "symmetry": "T1u", "allowed_in": "infrared", "gruneisen_parameter": 1.7, "slope_cm-1_per_GPa": 2.3, "kinetic_energy_and_motion": "Hf 98%"}, {"frequency_cm-1": 161, "symmetry": "T2g", "allowed_in": "Raman", "gruneisen_parameter": 1.0, "slope_cm-1_per_GPa": 1.6, "kinetic_energy_and_motion": "Mn 94%"}, {"frequency_cm-1": 178, "symmetry": "T1u", "allowed_in": "infrared", "gruneisen_parameter": 0.99, "slope_cm-1_per_GPa": 1.8, "kinetic_energy_and_motion": "Mn 87%"}, {"frequency_cm-1": 188, "symmetry": "A1g", "allowed_in": "Raman", "gruneisen_parameter": 1.63, "slope_cm-1_per_GPa": 3.1, "kinetic_energy_and_motion": "Mn 100%"}, {"frequency_cm-1": 191, "symmetry": "Eg", "allowed_in": "Raman", "gruneisen_parameter": 1.24, "slope_cm-1_per_GPa": 2.4, "kinetic_energy_and_motion": "Mn 99%"}, {"frequency_cm-1": 196, "symmetry": "A2u", "allowed_in": "neither Raman nor infrared", "gruneisen_parameter": 1.57, "slope_cm-1_per_GPa": 3.1, "kinetic_energy_and_motion": "Mn 75%, Hf 25%"}, {"frequency_cm-1": 198, "symmetry": "T1g", "allowed_in": "neither Raman nor infrared", "gruneisen_parameter": 0.9, "slope_cm-1_per_GPa": 1.8, "kinetic_energy_and_motion": "Mn 98%"}, {"frequency_cm-1": 208, "symmetry": "T2g", "allowed_in": "Raman", "gruneisen_parameter": 1.26, "slope_cm-1_per_GPa": 2.7, "kinetic_energy_and_motion": "Mn 99%"}, {"frequency_cm-1": 217, "symmetry": "T1u", "allowed_in": "infrared", "gruneisen_parameter": 1.28, "slope_cm-1_per_GPa": 2.8, "kinetic_energy_and_motion": "Mn 69%, Hf 31%"}, {"frequency_cm-1": 218, "symmetry": "T2u", "allowed_in": "neither Raman nor infrared", "gruneisen_parameter": 1.16, "slope_cm-1_per_GPa": 2.6, "kinetic_energy_and_motion": "Mn 89%"}, {"frequency_cm-1": 225, "symmetry": "Eu", "allowed_in": "neither Raman nor infrared", "gruneisen_parameter": 1.24, "slope_cm-1_per_GPa": 2.8, "kinetic_energy_and_motion": "Mn 87%"}], "bulk_modulus_GPa": 98}, "structure": {"origin_choice": 2, "cell": {"a": 12.25}, "sites": [["Hf", "16c", 0, 0, 0], ["Hf", "48f", 0.4363, 0.125, 0.125], ["Mn", "32e", 0.2113, 0.2113, 0.2113]], "relaxed_in": "r²SCAN", "starting_structure": "a calculated one from the Materials Project"}, "ground_state": {"method": "r²SCAN", "program": "dft", "energy_above_hull_meV_per_atom": 37, "magnetic_order": "antiferromagnetic"}, "notes_on_the_results": {"notes": ["If it's really a metal, free electrons largely hide the infrared lines.", "A separate calculation of its harmonic spectrum, by frozen waves, found no imaginary mode at its own wavevectors.", "The remaining notes are on the crystal's structure and ground state.", "Learned potentials relaxed some other structures of this formula and put them higher, and DFT didn't calculate them, so one may still be lower.", "In its magnetic order, a distortion strains the crystal by up to 0.4% and shifts atoms by up to 0.03 Å, which is averaged out in the structure that is given."]}, "run_times": {"this_property": ["r²SCAN relaxation in a fixed cell, 5 runs (24 atoms, 192 k-points, spin-polarised): from 97 s (1 step) to 13 min (4 steps) on 16 vCPUs (AMD EPYC), summing to 23 min.", "r²SCAN finite-difference Γ-point phonons with their ground state, 3 runs (24 atoms, 192 k-points, spin-polarised): 2.0 to 5.3 h each on 16 vCPUs, summing to 11 h.", "Together these used 177 vCPU-hours."]}}